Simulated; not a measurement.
{"formula": "Rb6ZnTe4", "space_group": "P6_3mc", "property": "electric field gradients and quadrupole couplings", "method": {"name": "r²SCAN+rVV10", "program": "dft", "known_error": "In our tests on 74 crystals, 83 quadrupole couplings of various elements lay typically 10% from the measured ones, and within 25% four times in five, though small ones can be far off."}, "notes": ["The gradients are for atoms at rest. Vzz is the tensor's principal value of largest size. A coupling is the size of eQVzz/h, for the isotope's tabulated quadrupole moment Q (Stone, IAEA, INDC(NDS)-0833, 2021). A site's number counts its element's sites in the structure's order.", "Spin–orbit coupling is left out, which can move the gradients at and beside Te. In our tests it moved some heavy elements' by next to nothing, and Bi's in Bi₂Se₃ by over half.", "The remaining notes are on the crystal's structure and ground state.", "The gap in r²SCAN+rVV10 is typically 20 to 30% too narrow, by our tests.", "With spin–orbit coupling a gap in r²SCAN+rVV10 is usually too narrow, so it needn't be nearer the real one than the gap without."], "caution": "Some of these results are doubtful; see the notes after them.", "values": {"sites": {"Rb1": {"Vzz_1e21_V_per_m2": 3.34, "asymmetry": 0.87, "isotope": "87Rb", "quadrupole_coupling_size_MHz": 10.8, "highest_NQR_line_MHz": 6.03}, "Rb2": {"Vzz_1e21_V_per_m2": -3.88, "asymmetry": 0.27, "isotope": "87Rb", "quadrupole_coupling_size_MHz": 12.5, "highest_NQR_line_MHz": 6.34}, "Zn": {"Vzz_1e21_V_per_m2": -0.101, "asymmetry": 0.0, "Vzz_axis": "along c (towards a neighbouring Te)", "isotope": "67Zn", "quadrupole_coupling_size_MHz": 0.297, "highest_NQR_line_MHz": 0.089}, "Te1": {"Vzz_1e21_V_per_m2": 18.5, "asymmetry": 0.0}, "Te2": {"Vzz_1e21_V_per_m2": 22.0, "asymmetry": 0.13}}}, "structure": {"cell": {"a": 11.233, "c": 8.55}, "sites": [["Rb", "6c", 0.1478, 0.8522, 0], ["Rb", "6c", 0.4774, 0.5226, 0.3089], ["Zn", "2b", "1/3", "2/3", 0.694], ["Te", "2b", "1/3", "2/3", 0.0131], ["Te", "6c", 0.1995, 0.8005, 0.5948]], "relaxed_in": "r²SCAN+rVV10", "starting_structure": "a guess, made by putting other elements into another crystal's structure, and relaxing or resizing it with learned potentials"}, "ground_state": {"method": "r²SCAN+rVV10", "program": "dft", "energy_above_hull_meV_per_atom": 0, "magnetic_order": "none"}, "notes_on_the_results": {"notes": ["Where the asymmetry is near 1, Vzz's sign and axis say little."]}, "run_times": {"this_property": ["r²SCAN+rVV10 single point with electric field gradients (22 atoms, 80 k-points): 26 s on 16 vCPUs (Intel Xeon)."]}}